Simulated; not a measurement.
{"reaction": "Zr(NEtMe)(OMe)3 → Zr(NHMe)(OMe)3 + C2H4", "what": "Loss of an alkene from NEtMe in (ethylmethylamido)trimethoxozirconium, in the gas", "ligands": {"NEtMe": "ethylmethylamido", "OMe": "methoxo", "NHMe": "methylamido"}, "about": "Each species is calculated as one uncharged molecule in vacuum, in its lowest form found, whatever its form in a real solid, liquid or vapour. Molecules are chosen to fill series, and some have never been made.", "series": ["Loss of an alkene from NEtMe in M(NEtMe)(OMe)3, in the gas", "Loss of an alkene from X in Zr(OMe)3X, in the gas", "Loss of an alkene from NEtMe in Zr(NEtMe)Z3, in the gas"], "method": {"program": "The DFT code, in Gaussian basis sets, with all electrons and scalar relativity (X2C).", "structures": "Shapes, conformers and spins were searched with the learned potential OrbMol-v2. The lowest few of each spin were then relaxed in PBE0-D3(BJ), which also gave the harmonic vibrations. That used x2c-TZVPPall on C and H, and the energies' basis on other atoms.", "energies": "Single points on those structures, each with a search for lower electronic states, in x2c-TZVPPall (quadruple zeta from K on) with added diffuse functions, and with no counterpoise correction. Open shells are unrestricted, and so is a singlet where that lowers it. Each species has the spin that is lowest in ωB97M-V, which is the main method. ωB97M(2) is a double hybrid.", "CCSD(T)": "On restricted Hartree–Fock orbitals, in x2c-TZVPPall, plus MP2's change on going to x2c-QZVPPall with added diffuse functions. Hf to Hg instead have cc-pwCVTZ-PP and cc-pwCVQZ-PP, with core potentials. The valence is correlated, with any shells just under it, and the rest is frozen. It isn't extrapolated to a complete basis.", "thermal_terms": "An ideal gas at 1 bar, of rigid rotors with PBE0-D3(BJ)'s unscaled harmonic vibrations. The entropy of modes under about 100 cm⁻¹ is damped by Grimme's formula. Only one conformer counts, so entropies and free energies of floppy molecules are rough. All the methods share these terms, and the spin–orbit shift.", "charges_and_bond_orders": "Intrinsic charges and spin populations come from the DFT code's own form of intrinsic atomic orbitals, and bond orders are Wiberg–Mayer indices in similar orbitals.", "spin_orbit_coupling": "Its shift is that of self-consistent two-component PBE0, in a triple-zeta basis with spin–orbit core potentials on heavy atoms. A light degenerate radical has its first-order lowering instead, and a free F, Cl or Br atom has its hydride's shift plus that lowering (an atom's from the DFT code's built-in PBE atom)."}, "check_against_measurements": "This kind of step is unchecked, as the check had no such case. On 16 measured enthalpies of reductive elimination (of H2, CH4, SiH4 or a halogen, mostly from groups 13 and 14), ωB97M-V is off by a mean of 11 kJ/mol (3.7%), and passes the marks that were set beforehand.", "check_of_the_search": "Of 139 random reactions that were searched again, with 2.5 times the effort and other random starts, 0 of 263 species and 2 of 32 saddles came out over 4 kJ/mol lower. The largest fall in a barrier was 41 kJ/mol (13%). The reaction enthalpies moved by a mean of 0.1 kJ/mol (0.04%). That leaves out 1 whose repeat hadn't ended.", "products_less_reactants": {"enthalpy_at_298_K_kJ_per_mol": {"ωB97M-V": 84.8, "PBE0-D3(BJ)": 98.8, "r²SCAN-D4": 90.8, "ωB97M(2)": 88.1, "CCSD(T)": 83.8}, "agreement": "The 5 values agree on its sign. They span 15 kJ/mol, or 18% of ωB97M-V's.", "its_parts_kJ_per_mol": {"ωB97M-V electronic energy": 95.2, "spin–orbit shift": 0.0, "PBE0-D3(BJ) zero-point energy": -14.5, "heating to 298 K": 4.1}, "PBE0-D3(BJ)_entropy_at_298_K_J_per_mol_K": 177, "ωB97M-V_Gibbs_energy_at_1_bar_kJ_per_mol": {"298 K": 32, "500 K": -4, "700 K": -40}, "D3(BJ)_dispersion's_part_of_PBE0's_value_kJ_per_mol": 15.5}, "barrier": {"path": "One step, in the reactant's spin, in which a hydrogen moves from the alkyl group's second carbon to the ligand's donor atom, whose bond to that group breaks. No other mechanism was searched, and one may be faster.", "search": "It's the lowest found in 48 tries with the learned potential OrbMol-v2, refined in PBE0-D3(BJ). Only the potential's own saddle, which lies close by, was followed downhill to both sides.", "check_against_measurements": "This kind of step is unchecked, as the check had no such case. A check on 9 measured activation energies (of β-hydride elimination from alkyls of B, Al and Ga, and of the decay of SiH4, Si2H6 and GeH4) missed its marks, as only 5 gave a saddle in PBE0. With ωB97M-V added for such saddles, 9 of the same cases give one, and ωB97M-V is off by a mean of 10 kJ/mol (6.3%), and most on Si2H6, whose saddle lies under its products. Its changes between like molecules are 83% off, and too few are clear for a verdict.", "from_the_separate_reactants_to_the_saddle_without_tunnelling": {"enthalpy_at_298_K_kJ_per_mol": {"ωB97M-V": 278.9, "PBE0-D3(BJ)": 272.9, "r²SCAN-D4": 267.8, "ωB97M(2)": 279.5, "CCSD(T)": 278.0}, "agreement": "The 5 values agree on its sign. They span 12 kJ/mol, or 4% of ωB97M-V's.", "its_parts_kJ_per_mol": {"ωB97M-V electronic energy": 294.6, "spin–orbit shift": 0.0, "PBE0-D3(BJ) zero-point energy": -15.9, "heating to 298 K": 0.1}, "PBE0-D3(BJ)_entropy_at_298_K_J_per_mol_K": 14, "ωB97M-V_Gibbs_energy_at_1_bar_kJ_per_mol": {"298 K": 275, "500 K": 272, "700 K": 270}, "D3(BJ)_dispersion's_part_of_PBE0's_value_kJ_per_mol": -0.9}, "saddle_in_PBE0-D3(BJ)": {"imaginary_wavenumber_cm⁻¹": 920, "breaking": [{"bond": "C–H", "length_Å": 1.724, "order": 0.29}, {"bond": "N–C", "length_Å": 1.539, "order": 0.88}], "forming": [{"bond": "N–H", "length_Å": 1.144, "order": 0.57}], "moving_hydrogen's_intrinsic_charge_e": 0.27, "centre's_intrinsic_charge_e": 1.58, "atoms_Å": "Zr 0.000 0.000 0.000; C -3.394 0.410 -1.794; C -2.932 0.372 -0.373; N -1.957 -0.819 -0.394; C -2.504 -2.021 0.228; H -4.469 0.302 -1.924; H -2.237 -0.835 -1.503; H -3.024 1.264 -2.363; H -2.381 1.262 -0.020; H -3.697 0.163 0.379; H -3.472 -2.255 -0.231; H -1.833 -2.866 0.075; H -2.649 -1.880 1.300; C 0.159 1.463 2.952; O 0.053 0.765 1.755; H 0.579 2.459 2.785; H 0.805 0.929 3.654; H -0.827 1.580 3.412; C 0.220 2.198 -2.441; O 0.195 1.268 -1.405; H 0.504 3.184 -2.062; H -0.768 2.269 -2.902; H 0.942 1.898 -3.206; C 2.264 -2.372 -0.301; O 1.223 -1.463 -0.148; H 2.922 -2.074 -1.123; H 1.866 -3.367 -0.524; H 2.858 -2.437 0.615"}}, "rates": {"method": "Transition-state theory for this one path, with no tunnelling or recrossing. It's capped where the step or its reverse would outrun the collisions of hard spheres 5 Å across. It's the forward rate alone, in the high-pressure limit, so a small molecule at a reactor's pressure can be far slower, and a surface far faster. The rates aren't checked against measurements, and an error of 10 kJ/mol changes one 8-fold at 300 °C. The methods share their entropies, whose error can be tenfold too, and isn't in the spread.", "200 °C": {"log10_of_the_rate_per_s": {"ωB97M-V": -17.1, "PBE0-D3(BJ)": -16.4, "r²SCAN-D4": -15.9, "ωB97M(2)": -17.2, "CCSD(T)": -17.0}, "spread_across_methods_in_powers_of_ten": 1.3, "in_ωB97M-V": {"set_by": "the saddle", "ΔH_kJ_per_mol": 279, "log10_of_the_prefactor_of_exp(−ΔH/RT)_per_s": 13.7}}, "300 °C": {"log10_of_the_rate_per_s": {"ωB97M-V": -11.6, "PBE0-D3(BJ)": -11.1, "r²SCAN-D4": -10.6, "ωB97M(2)": -11.7, "CCSD(T)": -11.6}, "spread_across_methods_in_powers_of_ten": 1.1, "in_ωB97M-V": {"set_by": "the saddle", "ΔH_kJ_per_mol": 279, "log10_of_the_prefactor_of_exp(−ΔH/RT)_per_s": 13.8}}, "400 °C": {"log10_of_the_rate_per_s": {"ωB97M-V": -7.8, "PBE0-D3(BJ)": -7.3, "r²SCAN-D4": -6.9, "ωB97M(2)": -7.9, "CCSD(T)": -7.7}, "spread_across_methods_in_powers_of_ten": 0.9, "in_ωB97M-V": {"set_by": "the saddle", "ΔH_kJ_per_mol": 279, "log10_of_the_prefactor_of_exp(−ΔH/RT)_per_s": 13.9}}}, "species": [{"species": "Zr(NEtMe)(OMe)3", "name": "(ethylmethylamido)trimethoxozirconium", "formula": "C6H17NO3Zr", "spin": "singlet", "starts_relaxed": {"by the learned potential": 40, "by DFT, until clearly higher": 3}, "in_PBE0-D3(BJ)": {"bonds_to_the_centre": [{"ligand": "NEtMe", "count": 1, "distances_Å": {"Zr–N": 2.056}, "bond_order": 0.92, "relaxed_force_constant_N_per_m": 278, "ligand's_intrinsic_charge_e": -0.36}, {"ligand": "OMe", "count": 3, "distances_Å": {"Zr–O": 1.932}, "bond_order": 0.93, "relaxed_force_constant_N_per_m": 359, "ligand's_intrinsic_charge_e": -0.41}], "angles_degrees": {"N–Zr–O": [105, 110], "O–Zr–O": [109, 111]}, "centre's_charge_e": {"intrinsic": 1.56, "Bader": 2.58}, "dipole_moment_D": 0.4, "highest_filled_level_eV": -5.86, "orbital_gap_eV": 5.61, "zero_point_energy_kJ_per_mol": 612.9, "entropy_at_298_K_J_per_mol_K": 587, "strongest_harmonic_infrared_bands_[cm⁻¹,km/mol]": [[528, 191], [1209, 1301], [1244, 262], [2966, 246], [2996, 318]], "atoms_Å": "Zr 0.000 0.000 0.000; C -1.227 -1.940 2.257; C -2.328 -1.650 1.256; N -1.891 -0.785 0.188; C -2.954 -0.521 -0.752; H -1.587 -2.595 3.051; H -0.867 -1.020 2.727; H -0.378 -2.438 1.779; H -2.699 -2.602 0.842; H -3.184 -1.197 1.781; H -3.812 -0.031 -0.268; H -2.610 0.133 -1.556; H -3.328 -1.447 -1.213; C 0.655 1.760 2.725; O 0.428 1.092 1.535; H 0.421 2.826 2.626; H 1.703 1.669 3.031; H 0.031 1.353 3.530; C 0.264 1.876 -2.686; O -0.043 1.056 -1.610; H 1.056 1.437 -3.301; H 0.599 2.862 -2.347; H -0.618 2.017 -3.320; C 2.156 -2.509 -0.111; O 1.306 -1.417 -0.133; H 1.704 -3.351 0.426; H 3.100 -2.260 0.386; H 2.387 -2.844 -1.128"}}, {"species": "Zr(NHMe)(OMe)3", "name": "trimethoxo(methylamido)zirconium", "formula": "C4H13NO3Zr", "spin": "singlet", "starts_relaxed": {"by the learned potential": 32, "by DFT, until clearly higher": 1}, "in_PBE0-D3(BJ)": {"bonds_to_the_centre": [{"ligand": "NHMe", "count": 1, "distances_Å": {"Zr–N": 2.045}, "bond_order": 0.96, "relaxed_force_constant_N_per_m": 289, "ligand's_intrinsic_charge_e": -0.37}, {"ligand": "OMe", "count": 3, "distances_Å": {"Zr–O": 1.925}, "bond_order": 0.98, "relaxed_force_constant_N_per_m": 367, "ligand's_intrinsic_charge_e": -0.39}], "angles_degrees": {"N–Zr–O": [106, 108, 109], "O–Zr–O": [108, 111, 114]}, "centre's_charge_e": {"intrinsic": 1.57, "Bader": 2.59}, "dipole_moment_D": 0.31, "highest_filled_level_eV": -6.23, "orbital_gap_eV": 5.91, "zero_point_energy_kJ_per_mol": 464.3, "entropy_at_298_K_J_per_mol_K": 545, "strongest_harmonic_infrared_bands_[cm⁻¹,km/mol]": [[522, 304], [558, 160], [1210, 1367], [2995, 282], [3002, 210]], "atoms_Å": "Zr 0.000 0.000 0.000; C -2.140 1.293 1.892; N -0.756 1.181 1.489; H -2.309 0.969 2.927; H -2.768 0.659 1.259; H -2.528 2.314 1.795; H -0.156 1.771 2.049; C 3.188 0.649 -0.520; O 1.849 0.502 -0.186; H 3.656 1.412 0.110; H 3.733 -0.290 -0.378; H 3.300 0.957 -1.565; C -1.801 0.457 -2.743; O -1.051 0.298 -1.589; H -1.163 0.730 -3.590; H -2.326 -0.470 -2.999; H -2.549 1.247 -2.614; C -0.391 -3.129 1.000; O -0.178 -1.857 0.498; H -1.132 -3.667 0.399; H 0.537 -3.711 0.992; H -0.756 -3.089 2.033"}}, {"species": "C2H4", "name": "ethylene", "formula": "C2H4", "smiles": "C=C", "spin": "singlet"}], "run_times": ["search over shapes, conformers and spins, with the learned potential OrbMol-v2, 3 runs (6 to 28 atoms): 14 to 309 s each on 4 vCPUs (AMD EPYC).", "PBE0-D3(BJ) relaxations and vibrations, in the DFT code (28 atoms): 549 s on 16 vCPUs (AMD EPYC).", "single points in four functionals, with PBE0's charges and bond orders, in the DFT code, 2 runs (28 atoms): 167 to 170 s each on 16 vCPUs (AMD EPYC).", "PBE0-D3(BJ) relaxations and vibrations, in the DFT code (22 atoms): 334 s on 8 vCPUs (AMD EPYC).", "single points in four functionals, with PBE0's charges and bond orders, in the DFT code (22 atoms): 209 s on 8 vCPUs (AMD EPYC).", "PBE0-D3(BJ) relaxations and vibrations, in the DFT code (6 atoms): 10 s on 4 vCPUs (AMD EPYC).", "single points in four functionals, with PBE0's charges and bond orders, in the DFT code (6 atoms): 17 s on 4 vCPUs (AMD EPYC).", "PBE0 single points without and with spin–orbit coupling, in the DFT code, 3 runs (22 to 28 atoms): 19 to 27 s each on 8 vCPUs (AMD EPYC).", "CCSD(T) in a triple-zeta basis, and MP2 in a quadruple-zeta one, in the DFT code, 2 runs (28 atoms): 55 s each on one H200.", "CCSD(T) in a triple-zeta basis, and MP2 in a quadruple-zeta one, in the DFT code (22 atoms): 729 s on 32 vCPUs (AMD EPYC).", "PBE0 single points without and with spin–orbit coupling, in the DFT code (6 atoms): 3 s on 4 vCPUs (AMD EPYC).", "CCSD(T) in a triple-zeta basis, and MP2 in a quadruple-zeta one, in the DFT code (6 atoms): 5 s on 4 vCPUs (AMD EPYC).", "search for the saddle point, with the learned potential OrbMol-v2 (28 atoms): 991 s on 4 vCPUs (AMD EPYC).", "PBE0-D3(BJ) saddle search and vibrations, in the DFT code (28 atoms): 230 s on 16 vCPUs (AMD EPYC)."]}